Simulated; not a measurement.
{"formula": "La2Cu2O5", "space_group": "P4_2/m", "property": "orbital make-up of the electronic states", "method": {"name": "r²SCAN+U (U = 3 eV on Cu), with Löwdin's projections of the states", "program": "our DFT code", "known_error": "In our tests on eleven compounds of Cr to Ni, VASP's U, which acts on other orbitals than our DFT code's, gave the d states 1 to 9 points more of the valence edge, in one made the lowest empty state another band's, and moved the d states' centre up by up to 0.4 eV and the anion's p down by up to 0.6 in the five where those were compared, while another choice of orbitals often changes a share by 10 to 60% of itself."}, "notes": ["Our DFT code projects the states on free atoms' orbitals, made orthogonal by Löwdin's method, and our own script averages over energy, so counts and shares are approximate.", "A shell's centre is the mean energy of the middle 80% of its filled states, over all its element's atoms, and its marks are the means around their 10% and 90% points. Its count includes its share of the bonds, so a formally empty shell has one too.", "What a shell has below the lowest energy that is counted, as in the 2s bands of N, O and F, is left out, so its count can be short.", "Energies are from the valence-band top, and states are counted down to −12 eV. A shell may have gaps between its marks, so its centre is a mean and needn't be a level. Weight in a distant band can pull a mark far out, and the centre too.", "The U lowers the filled states of the shell that it acts on and raises the empty ones, so these figures depend on its size.", "The shares of the highest filled and the lowest empty state are means over any states that are degenerate with them. Those within 0.3 eV can differ, since a flatter band nearby can outweigh that state.", "The rest of the states lies in shells that aren't named, such as most elements' outer s, or in no orbital, as between the atoms. Most metals' empty p shells aren't projected on, so their neighbours' counts and shares take in part of that weight.", "The d shell of La is wide enough to take in part of the neighbours' states, so its weight in the filled states can be too high.", "The f shell of La is empty in the free atom, so its count is mixed in from other states, and its weight in the filled states depends much on the projection.", "The remaining notes are on the crystal's structure and ground state.", "In our tests on ten oxides and oxychlorides of divalent Cu, the gap in r²SCAN with a U missed measured ones by 0.4 eV on average, and was from 1.0 too narrow to 0.4 too wide.", "r²SCAN+U can choose the wrong magnetic order, or give one to a crystal that really has none."], "caution": "The crystal's structure or ground state is in some doubt; see the notes after the results.", "structure": {"cell": {"a": 6.641, "c": 5.558}, "sites": [["La", "4j", 0.1077, 0.268, 0], ["Cu", "4j", 0.4136, 0.6819, 0], ["O", "2e", 0, 0, 0.25], ["O", "8k", 0.2148, 0.5946, 0.2424]], "relaxed_in": "r²SCAN+U (U = 3 eV on Cu)", "starting_structure": "a calculated one from the Alexandria database"}, "values": {"filled_shells": {"La 5d": {"electrons_per_atom": 1.2, "centre_eV": -3.0, "lower_mark_eV": -4.9, "upper_mark_eV": -1.5}, "La 4f": {"electrons_per_atom": 0.2, "centre_eV": -1.94, "lower_mark_eV": -3.8, "upper_mark_eV": -1.0}, "Cu 3d": {"electrons_per_atom": 9.3, "centre_eV": -3.93, "lower_mark_eV": -5.5, "upper_mark_eV": -2.0}, "O 2p": {"electrons_per_atom": 4.9, "centre_eV": -2.49, "lower_mark_eV": -4.9, "upper_mark_eV": -1.0}}, "shares_within_0.3_eV_of_the_valence_band_top_percent": {"O 2p": 70, "Cu 3d": 23, "La 5d": 2, "La 4f": 1, "the rest": 4}, "shares_within_0.3_eV_of_the_conduction_band_bottom_percent": {"Cu 3d": 55, "O 2p": 36, "La 5d": 2, "La 4f": 1, "the rest": 6}, "shares_of_the_highest_filled_state_percent": {"O 2p": 71, "Cu 3d": 23, "La 5d": 2, "La 4f": 1, "the rest": 3}, "shares_of_the_lowest_empty_state_percent": {"Cu 3d": 59, "O 2p": 31, "La 5d": 4, "La 4f": 1, "the rest": 6}}, "ground_state": {"method": "r²SCAN+U", "program": "our DFT code", "energy_above_hull_meV_per_atom": 24, "magnetic_order": "antiferromagnetic"}, "notes_on_the_results": {"notes": ["The remaining notes are on the crystal's structure and ground state.", "Another structure of this formula, a measured one (COD 2005541) in space group Pbam, lies 6 meV per atom below the crystal.", "The electrons with a U may settle in several states, and this is the lowest that a search found in this cell."]}, "run_times": {"this_property": ["Our DFT code, r²SCAN+U single point with density of states (36 atoms, 4×4×4 k-mesh, 9×9×9 k-mesh for the density of states, spin-polarised): 4.6 min on 16 vCPUs (AMD EPYC)."]}}